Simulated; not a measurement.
{"subject": "Diffusion of one Cu adatom on W(110) under 3% of biaxial compression", "series": ["Adatoms on W(110) under 3% of biaxial compression, in which the adatom changes", "Cu adatoms on W(110), under strain, in which the biaxial strain changes"], "substrate": "The cell has W₆₄ and one adatom, in 10.62 × 10.62 Å at 109°, and is 22.2 Å high. It was cut from the bcc crystal (a = 3.162 Å in r²SCAN+rVV10), with close-packed rows along x, and its lowest 32 atoms are held. The clean slab was relaxed in each semilocal method, also from one random shake, which found nothing lower by over 0.02 eV. No other reconstruction was tried, whatever the real face does.", "method": {"r²SCAN+rVV10": "Plane-wave PAW in the DFT code, with a cutoff of 450 eV (the middle of a smooth one), 3 × 3 k-points centred on Γ, Gaussian smearing of 0.15 eV extrapolated to zero, and a dipole correction. Sites and saddles were run without spin, unless a test of each found a lower magnetic state. Each site and saddle is converged to 0.03 eV/Å on DFT's own forces, and each saddle's DFT curvature along its path is negative or nearly zero, unless a doubt says otherwise. Forces had an SCF tolerance of 1e-6 eV an atom, which is looser than the default. Each energy had the default, and the program's search for lower electronic states.", "PBEsol": "Converged in the same way at its own lattice constant (-0.2%), with a cutoff of 420 eV. Its points began at r²SCAN+rVV10's, and it had no search of its own for other sites or paths.", "RPBE": "Converged in the same way at its own lattice constant (+1.1%), with a cutoff of 420 eV. Its points began at r²SCAN+rVV10's, and it had no search of its own for other sites or paths.", "search": "The learned potential PET-MAD-S v1.6.0 and then PET-OMat-S v1.0.0, corrected to this case's 10 r²SCAN+rVV10 points, proposed the structures. From 6 unlike places it found 1 site and traced 2 paths between sites, and 2 exchanges with one surface atom, of which DFT followed the lowest if it came within about 0.6 eV of the hops. Every energy here is DFT's, but which sites a saddle joins, and the stability of each point in other directions, rest on that corrected potential. An exchange that DFT didn't follow can still end far below the adatom's lowest site.", "left_out": "The energies have no zero-point or thermal part, and no spin–orbit coupling. The cell is neutral, and the surface has no defects but those named."}, "known_errors": ["No measurement on a strained, capped, alloyed or partly covered metal was compared. Against 87 measured barriers on flat faces, mostly of metals, r²SCAN+rVV10's median error is 26% (0.08 eV), more often too high than too low, which misses our mark of 20%. Between cases that share an adatom or a substrate and differ by over 0.1 eV, it has the right order in 169 of 186 pairs, with a mean error of 47% of the mean difference. The measurements have errors too, and those of different laboratories sometimes differ severalfold. On the 67 that all three have, the median errors are 25% in r²SCAN+rVV10, 26% in PBEsol and 19% in RPBE.", "Against 26 measured adsorption energies of metal atoms, nearly all on metals, r²SCAN+rVV10's median error is 26% (0.53 eV; always guessing the measured median gives 15%), and it binds too strongly in 21. That misses our mark of 10%.", "A harder search from other starts, begun on another potential, was made for 24 random cases of this sort. It changed none of 31 barriers by over 0.03 eV, and 2 more had a value in only one of the searches. Rearranged structures are only met by chance, and it met one over 0.1 eV below the usual search's lowest in 1 of those cases. In one its lowest site was 1.6 eV (20%) higher.", "In 15 random cases on flat metals, two more layers with a finer k-mesh and more vacuum changed barriers by a mean of 0.01 eV (2% of their mean size) and at most 0.03 eV, and adsorption energies by a mean of 0.04 eV (1% or less of their mean size) and at most 0.14 eV. In 1 case the larger cell gave no barrier. In one more the two cells' lowest sites were unlike structures, 2.8 eV apart.", "In 11 random cases on flat metals, a wider cell changed barriers by a mean of 0.01 eV (3% of their mean size) and at most 0.07 eV, and adsorption energies by a mean of 0.04 eV (1% of their mean size) and at most 0.11 eV. In one more the two cells' lowest sites were unlike structures, 1.1 eV apart."], "meanings": "An adsorption energy is from the clean slab and the free atom, and is negative where the atom binds. A barrier for hopping is the highest saddle on the lowest route that was found from the adatom's lowest site to a copy of it, less that site's energy. A structure counts as rearranged, and not as a site, if an atom of the slab has left its place, or if the adatom lies over 2 Å below where it would touch the slab from above (by covalent radii).", "energies_eV": {"barrier for hopping, in the easiest direction": {"r²SCAN+rVV10": 0.306, "PBEsol": 0.304, "RPBE": 0.245}, "adsorption energy": {"r²SCAN+rVV10": -3.857, "PBEsol": -3.81, "RPBE": -3.033}}, "agreement_between_methods": ["The barrier for hopping spans 0.061 eV among these 3 methods, or 21% of their mean size.", "The adsorption energy spans 0.824 eV among these 3 methods, or 23% of their mean size.", "They agree on the sign of each energy that more than one of them gives."], "rates_per_second": {"about": "At 25, 100, 250 and 400 °C, for crossing one copy of that saddle from the site that its barrier counts from, by transition-state theory with no tunnelling or recrossing. Every method takes r²SCAN+rVV10's prefactors, which treat the adatom alone, on a held slab, as a quantum harmonic oscillator. The prefactors haven't been checked against measurements, and an error of 0.1 eV in a barrier changes a rate 49-fold at 25 °C and 5.6-fold at 400 °C.", "hopping, in the easiest direction": {"prefactor": "1.0e12, 1.0e12, 1.0e12, 1.0e12 (from vibrations of 1.0, 3.5 and 5.8 THz at the site, and 3.1 and 6.0 THz across the saddle)", "r²SCAN+rVV10": "7.1e6, 7.7e7, 1.2e9, 5.4e9", "PBEsol": "7.6e6, 8.2e7, 1.2e9, 5.6e9", "RPBE": "7.6e7, 5.1e8, 4.6e9, 1.5e10", "fastest_over_slowest": "11, 6.7, 3.9, 2.9"}}, "routes_in_r²SCAN+rVV10": {"barrier for hopping, in the easiest direction": "Routes of this height span the whole plane. On the corrected potential one of them has 1 move, of 2.7 Å, and advances by (2.7, 0.0) Å."}, "sites_and_saddles_in_r²SCAN+rVV10": {"lowest site": {"place": "a long bridge (the lattice's own site)", "nearest_neighbours_A": "2 W at 2.50, 1 W at 2.87, 1 W at 2.88", "height_over_the_clean_slab's_outermost_atom_A": 1.95, "most_displaced_atom_of_the_slab": "W, by 0.05 Å", "adatom's_Bader_charge_e": -0.18, "adatom's_Hirshfeld_moment_muB": 0.0, "change_in_the_work_function_eV": -0.37, "atoms_around_the_adatom_A": "Cu 0.00 0.00 0.00; W -0.90 -1.29 -1.95; W 0.91 1.28 -1.95; W -1.75 1.24 -1.90; W 1.77 -1.25 -1.90; W 0.01 0.00 -4.16"}, "saddle of the hop": {"energy_over_the_lowest_site_eV": 0.306, "place": "a short bridge", "nearest_neighbours_A": "2 W at 2.48", "height_over_the_clean_slab's_outermost_atom_A": 2.08, "most_displaced_atom_of_the_slab": "W, by 0.04 Å", "adatom's_Bader_charge_e": -0.13, "adatom's_Hirshfeld_moment_muB": 0.0, "change_in_the_work_function_eV": -0.45, "adatom's_rough_share_of_the_motion_along_the_path": 0.98, "atoms_around_the_adatom_A": "Cu 0.00 0.00 0.00; W -0.46 1.28 -2.07; W 0.46 -1.28 -2.07; W -2.20 -1.24 -2.05; W 2.20 1.23 -2.05; W -3.11 1.26 -2.07; W 3.11 -1.26 -2.07"}}, "clean_surface": {"work_function_eV": {"r²SCAN+rVV10": 5.13, "PBEsol": 5.03, "RPBE": 4.82}, "top_layer's_d_band_centre_from_the_Fermi_level_eV": {"r²SCAN+rVV10": {"W": -0.04}}}, "free_atom": {"moment_muB": {"r²SCAN+rVV10": 1.0, "PBEsol": 1.0, "RPBE": 1.0}}, "run_times": ["r²SCAN+rVV10 relaxation of a bulk metal in the DFT code (1 atoms): 9 s on 8 vCPUs (AMD EPYC).", "r²SCAN+rVV10 relaxation of a clean slab (64 atoms): 330 s on 16 vCPUs (AMD EPYC).", "search for sites and paths on the learned potential PET-MAD-S v1.6.0 (65 atoms): 150 s on 8 vCPUs (AMD EPYC).", "r²SCAN+rVV10 single points that steer the search in the DFT code, 2 runs (65 atoms): 99 to 253 s each on 16 vCPUs (Intel Xeon).", "search for sites and paths on the learned potential PET-OMat-S v1.0.0, corrected to the DFT points so far, 2 runs (65 atoms): 159 to 182 s each on 8 vCPUs (AMD EPYC).", "r²SCAN+rVV10 points that settle a minimum, and its search for lower states, in the DFT code (65 atoms): 718 s on 16 vCPUs (Intel Xeon).", "r²SCAN+rVV10 points that settle a saddle, and its search for lower states, in the DFT code (65 atoms): 699 s on 16 vCPUs (AMD EPYC).", "r²SCAN+rVV10 single point of a clean slab, with the search for lower states, in the DFT code (64 atoms): 688 s on 16 vCPUs (AMD EPYC).", "r²SCAN+rVV10 states of a free atom in the DFT code (1 atoms): 31 s on 8 vCPUs (AMD EPYC).", "r²SCAN+rVV10 single points for the adatom's vibrations in the DFT code, 2 runs (65 atoms): 320 to 502 s each on 16 vCPUs (AMD EPYC 9755, Intel Xeon).", "PBEsol relaxation of a bulk metal in the DFT code (1 atoms): 8 s on 8 vCPUs (AMD EPYC).", "PBEsol relaxation of a clean slab, 2 runs (64 atoms): 25 to 230 s each on 16 vCPUs (AMD EPYC, Intel Xeon 6975P-C).", "PBEsol single point of a clean slab, with the search for lower states, in the DFT code (64 atoms): 453 s on 16 vCPUs (Intel Xeon).", "PBEsol states of a free atom in the DFT code (1 atoms): 11 s on 8 vCPUs (AMD EPYC).", "PBEsol points that settle a minimum, and its search for lower states, in the DFT code (65 atoms): 183 s on 16 vCPUs (AMD EPYC).", "PBEsol points that settle a saddle, and its search for lower states, in the DFT code (65 atoms): 220 s on 16 vCPUs (AMD EPYC).", "RPBE relaxation of a bulk metal in the DFT code (1 atoms): 7 s on 8 vCPUs (AMD EPYC).", "RPBE relaxation of a clean slab, 2 runs (64 atoms): 37 to 636 s each on 16 vCPUs (Intel Xeon, Intel Xeon Platinum 8375C).", "RPBE single point of a clean slab, with the search for lower states, in the DFT code (64 atoms): 576 s on 16 vCPUs (Intel Xeon).", "RPBE states of a free atom in the DFT code (1 atoms): 11 s on 8 vCPUs (AMD EPYC).", "RPBE points that settle a minimum, and its search for lower states, in the DFT code (65 atoms): 293 s on 16 vCPUs (Intel Xeon).", "RPBE points that settle a saddle, and its search for lower states, in the DFT code (65 atoms): 448 s on 16 vCPUs (Intel Xeon)."]}